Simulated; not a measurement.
{"formula": "CsNaMgI4", "space_group": "P2_1/m", "property": "orbital make-up of the electronic states", "method": {"name": "r²SCAN+rVV10, with Löwdin's projections of the states", "program": "our DFT code", "known_error": "In our tests on 61 crystals, our DFT code and VASP agreed within 0.05 eV on a centre and 1 point on a share nine times in ten, but another choice of orbitals often changes a share by 10 to 60% of itself, and typically moves a centre by 0.1 eV, or by 0.3 for an early metal's d and 0.7 for a metal's p."}, "notes": ["Our DFT code projects the states on free atoms' orbitals, made orthogonal by Löwdin's method, and our own script averages over energy, so counts and shares are approximate.", "A shell's centre is the mean energy of the middle 80% of its filled states, over all its element's atoms, and its marks are the means around their 10% and 90% points. Its count includes its share of the bonds, so a formally empty shell has one too.", "Energies are from the valence-band top, and states are counted down to −17 eV. A shell may have gaps between its marks, so its centre is a mean and needn't be a level. Weight in a distant band can pull a mark far out, and the centre too.", "The shares of the highest filled and the lowest empty state are means over any states that are degenerate with them. Those within 0.3 eV can differ, since a flatter band nearby can outweigh that state.", "The empty d shell of Cs isn't projected on, so the other atoms' shares take in part of that weight.", "These states are calculated without spin–orbit coupling, which would split Cs 5p and I 5p.", "The remaining notes are on the crystal's structure and ground state.", "The gap of a halide in r²SCAN+rVV10 is typically 25 to 35% too narrow, by our tests.", "With spin–orbit coupling a gap in r²SCAN+rVV10 is usually too narrow, so it needn't be nearer the real one than the gap without."], "caution": "Some of these results are doubtful; see the notes after them.", "structure": {"cell": {"a": 7.418, "b": 8.144, "c": 10.243, "beta": 108.13}, "sites": [["Cs", "2e", 0.2272, 0.25, 0.057], ["Na", "2e", 0.2023, 0.25, 0.5421], ["Mg", "2e", 0.7823, 0.25, 0.6769], ["I", "2e", 0.5358, 0.25, 0.4213], ["I", "2e", 0.6222, 0.25, 0.8811], ["I", "4f", 0.0336, -0.0052, 0.7166]], "relaxed_in": "r²SCAN+rVV10", "starting_structure": "a calculated one from the Alexandria database"}, "values": {"filled_shells": {"Cs 5p": {"electrons_per_atom": 6.0, "centre_eV": -7.36, "lower_mark_eV": -7.4, "upper_mark_eV": -7.3}, "I 5p": {"electrons_per_atom": 5.7, "centre_eV": -1.13, "lower_mark_eV": -2.3, "upper_mark_eV": -0.4}}, "shares_within_0.3_eV_of_the_valence_band_top_percent": {"I 5p": 99, "the rest": 1}, "shares_within_0.3_eV_of_the_conduction_band_bottom_percent": {"I 5p": 7, "the rest": 93}, "shares_of_the_highest_filled_state_percent": {"I 5p": 99, "the rest": 1}, "shares_of_the_lowest_empty_state_percent": {"I 5p": 4, "the rest": 96}}, "ground_state": {"method": "r²SCAN+rVV10", "program": "our DFT code", "energy_above_hull_meV_per_atom": 49, "magnetic_order": "none"}, "notes_on_the_results": {"notes": ["The highest energy at which Cs 5p holds most of the states is −7.29 eV, and the next band begins 4.15 eV above that.", "The rest of the states lies in shells that aren't named, such as most elements' outer s, or in no orbital, as between the atoms. At the conduction-band bottom it is so large that the named shells are a poor description. Most metals' empty p shells aren't projected on, so their neighbours' counts and shares take in part of that weight."]}, "run_times": {"this_property": ["Our DFT code, r²SCAN+rVV10 single point with density of states (14 atoms, 36 k-points, 336-point k-mesh for the density of states): 56 s on 16 vCPUs (Intel Xeon)."]}}